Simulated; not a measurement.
{"series": "Permittivity and gap: rutile TiO₂, as a (hkl) film at −1% biaxial strain", "what_changes": "the film's plane", "about": "These values are gathered from the members' own records, and the series may have further members that aren't given here. A pair of members is compared in the methods that have both. The methods disagree on it if two put it in opposite orders, each by more than any stated margin, and it's otherwise too close to tell if one is within that margin. Signs are counted likewise. A percentage is null where the mean size is within the margin. Agreement between methods doesn't show that they're right.", "quantities": [{"quantity": "1000 over the static permittivity normal to the film", "methods_and_checks": ["DFT in VASP at 0 K, in small ordered cells, from structures that the learned potential PET-MAD proposed. Each functional has its own relaxations. A ferroelectric cell's permittivity is that of one frozen domain. So a dopant or strain that makes it more polar can lower it here, and yet raise it at room temperature, by bringing the Curie point nearer. No such permittivity has a check against measurements. Of the checks against measurements that bear on such cells, r²SCAN+rVV10 passed 1 and missed 3, as the members' records say. Undoped rutile TiO₂ is much too soft here. Its permittivity in r²SCAN+rVV10 is about 270 along a and 440 along c, against a measured 90 and 167 at room temperature, and 115 and 251 at 4 K (Samara and Peercy). So it probably turns polar too readily with strain or dopants. In PBEsol even the stress-free crystal distorts, by its vibration at (½, ½, ¼), which the real one doesn't."], "members": [{"member": "(001)", "note": "Its own record lists a doubt.", "r²SCAN+rVV10": 3.1, "PBEsol": 1.5, "LDA": 3.9}, {"member": "(100)", "note": "Its own record lists a doubt.", "r²SCAN+rVV10": 4.2, "PBEsol": 2.7, "LDA": 5.4}, {"member": "(101)", "note": "Its own record lists a doubt.", "r²SCAN+rVV10": 3.1, "PBEsol": 1.4, "LDA": 3.9}, {"member": "(110)", "note": "Its own record lists a doubt.", "r²SCAN+rVV10": 4.7, "PBEsol": 5.9, "LDA": 3.3}, {"member": "(111)", "note": "Its own record lists a doubt.", "r²SCAN+rVV10": 2.6, "PBEsol": 1.5, "LDA": 3.5}], "agreement": {"margin": 0.3, "all methods": {"on_each_member's_sign": {"agree": 5, "disagree": 0}, "on_each_pair's_order": {"agree": 3, "disagree": 3, "too_close_to_tell": 4}}, "PBEsol against r²SCAN+rVV10": {"on_each_member's_sign": {"agree": 5, "disagree": 0}, "on_each_pair's_order": {"agree": 7, "disagree": 0, "too_close_to_tell": 3}, "mean_difference": -0.94, "mean_absolute_difference_as_percent_of_the_mean_size": 40.1, "mean_absolute_difference_in_changes_between_members_as_percent_of_their_mean_size": 118.9}, "LDA against r²SCAN+rVV10": {"on_each_member's_sign": {"agree": 5, "disagree": 0}, "on_each_pair's_order": {"agree": 5, "disagree": 3, "too_close_to_tell": 2}, "mean_difference": 0.46, "mean_absolute_difference_as_percent_of_the_mean_size": 28.8, "mean_absolute_difference_in_changes_between_members_as_percent_of_their_mean_size": 100.0}}}, {"quantity": "1000 over the mean static permittivity", "methods_and_checks": ["DFT in VASP at 0 K, in small ordered cells, from structures that the learned potential PET-MAD proposed. Each functional has its own relaxations. A ferroelectric cell's permittivity is that of one frozen domain. So a dopant or strain that makes it more polar can lower it here, and yet raise it at room temperature, by bringing the Curie point nearer. No such permittivity has a check against measurements. Of the checks against measurements that bear on such cells, r²SCAN+rVV10 passed 1 and missed 3, as the members' records say. Undoped rutile TiO₂ is much too soft here. Its permittivity in r²SCAN+rVV10 is about 270 along a and 440 along c, against a measured 90 and 167 at room temperature, and 115 and 251 at 4 K (Samara and Peercy). So it probably turns polar too readily with strain or dopants. In PBEsol even the stress-free crystal distorts, by its vibration at (½, ½, ¼), which the real one doesn't."], "members": [{"member": "(001)", "note": "Its own record lists a doubt.", "r²SCAN+rVV10": 4.2, "PBEsol": 2.4, "LDA": 5.2}, {"member": "(100)", "note": "Its own record lists a doubt.", "r²SCAN+rVV10": 4.4, "PBEsol": 2.7, "LDA": 5.4}, {"member": "(101)", "note": "Its own record lists a doubt.", "r²SCAN+rVV10": 4.2, "PBEsol": 2.4, "LDA": 5.2}, {"member": "(110)", "note": "Its own record lists a doubt.", "r²SCAN+rVV10": 5.7, "PBEsol": 5.3, "LDA": 4.9}, {"member": "(111)", "note": "Its own record lists a doubt.", "r²SCAN+rVV10": 4.0, "PBEsol": 2.6, "LDA": 5.0}], "agreement": {"margin": 0.3, "all methods": {"on_each_member's_sign": {"agree": 5, "disagree": 0}, "on_each_pair's_order": {"agree": 0, "disagree": 1, "too_close_to_tell": 9}}, "PBEsol against r²SCAN+rVV10": {"on_each_member's_sign": {"agree": 5, "disagree": 0}, "on_each_pair's_order": {"agree": 4, "disagree": 0, "too_close_to_tell": 6}, "mean_difference": -1.42, "mean_absolute_difference_as_percent_of_the_mean_size": 31.6, "mean_absolute_difference_in_changes_between_members_as_percent_of_their_mean_size": 88.9}, "LDA against r²SCAN+rVV10": {"on_each_member's_sign": {"agree": 5, "disagree": 0}, "on_each_pair's_order": {"agree": 1, "disagree": 1, "too_close_to_tell": 8}, "mean_difference": 0.64, "mean_absolute_difference_as_percent_of_the_mean_size": 21.3, "mean_absolute_difference_in_changes_between_members_as_percent_of_their_mean_size": 100.0}}}, {"quantity": "the permittivity between fields of ±1 MV/cm normal to the film", "methods_and_checks": ["DFT in VASP at 0 K, in small ordered cells, from structures that the learned potential PET-MAD proposed. Each functional has its own relaxations. Of the checks against measurements that bear on such cells, r²SCAN+rVV10 passed none and missed 1, as the members' records say."], "members": [{"member": "(001)", "note": "Its own record lists a doubt.", "r²SCAN+rVV10": 261.0, "PBEsol": 356.0, "LDA": 230.0}, {"member": "(100)", "note": "Its own record lists a doubt.", "r²SCAN+rVV10": 198.0, "PBEsol": 246.0, "LDA": 167.0}, {"member": "(101)", "note": "Its own record lists a doubt.", "r²SCAN+rVV10": 252.0, "PBEsol": 329.0, "LDA": 220.0}, {"member": "(110)", "note": "The field switches it in PBEsol. Its own record lists a doubt.", "r²SCAN+rVV10": 240.0, "PBEsol": 287.0, "LDA": 202.0}, {"member": "(111)", "note": "Its own record lists a doubt.", "r²SCAN+rVV10": 247.0, "PBEsol": 318.0, "LDA": 219.0}], "agreement": {"margin": 6.9, "all methods": {"on_each_member's_sign": {"agree": 5, "disagree": 0}, "on_each_pair's_order": {"agree": 9, "disagree": 0, "too_close_to_tell": 1}}, "PBEsol against r²SCAN+rVV10": {"on_each_member's_sign": {"agree": 5, "disagree": 0}, "on_each_pair's_order": {"agree": 9, "disagree": 0, "too_close_to_tell": 1}, "mean_difference": 67.6, "mean_absolute_difference_as_percent_of_the_mean_size": 28.2, "mean_absolute_difference_in_changes_between_members_as_percent_of_their_mean_size": 90.6}, "LDA against r²SCAN+rVV10": {"on_each_member's_sign": {"agree": 5, "disagree": 0}, "on_each_pair's_order": {"agree": 9, "disagree": 0, "too_close_to_tell": 1}, "mean_difference": -32.0, "mean_absolute_difference_as_percent_of_the_mean_size": 13.4, "mean_absolute_difference_in_changes_between_members_as_percent_of_their_mean_size": 15.2}}}, {"quantity": "the gap, in eV", "methods_and_checks": ["DFT in VASP at 0 K, in small ordered cells, from structures that the learned potential PET-MAD proposed. Each functional has its own relaxations, but for the hybrids and any G₀W₀, which are on the r²SCAN+rVV10 structures. Of the checks against measurements that bear on such cells, HSE06 passed 1 and missed none, as the members' records say."], "members": [{"member": "(001)", "note": "Its own record lists a doubt.", "r²SCAN+rVV10": 2.21, "PBEsol": 1.85, "LDA": 1.84, "HSE06": 3.42, "dielectric-dependent hybrid": 3.0, "G₀W₀": 3.58}, {"member": "(100)", "note": "Its own record lists a doubt.", "r²SCAN+rVV10": 2.26, "PBEsol": 1.91, "LDA": 1.9, "HSE06": 3.45, "dielectric-dependent hybrid": 3.06, "G₀W₀": 3.57}, {"member": "(101)", "note": "Its own record lists a doubt.", "r²SCAN+rVV10": 2.22, "PBEsol": 1.86, "LDA": 1.84, "HSE06": 3.42, "dielectric-dependent hybrid": 3.0, "G₀W₀": 3.55}, {"member": "(110)", "note": "Its own record lists a doubt.", "r²SCAN+rVV10": 2.25, "PBEsol": 1.9, "LDA": 1.86, "HSE06": 3.45, "dielectric-dependent hybrid": 3.06}, {"member": "(111)", "note": "Its own record lists a doubt.", "r²SCAN+rVV10": 2.22, "PBEsol": 1.86, "LDA": 1.84, "HSE06": 3.42, "dielectric-dependent hybrid": 3.01}], "agreement": {"margin": 0.02, "all methods": {"on_each_member's_sign": {"agree": 5, "disagree": 0}, "on_each_pair's_order": {"agree": 1, "disagree": 0, "too_close_to_tell": 9}}, "PBEsol against r²SCAN+rVV10": {"on_each_member's_sign": {"agree": 5, "disagree": 0}, "on_each_pair's_order": {"agree": 6, "disagree": 0, "too_close_to_tell": 4}, "mean_difference": -0.356, "mean_absolute_difference_as_percent_of_the_mean_size": 15.9, "mean_absolute_difference_in_changes_between_members_as_percent_of_their_mean_size": 23.1}, "LDA against r²SCAN+rVV10": {"on_each_member's_sign": {"agree": 5, "disagree": 0}, "on_each_pair's_order": {"agree": 3, "disagree": 0, "too_close_to_tell": 7}, "mean_difference": -0.376, "mean_absolute_difference_as_percent_of_the_mean_size": 16.8, "mean_absolute_difference_in_changes_between_members_as_percent_of_their_mean_size": 53.8}, "HSE06 against r²SCAN+rVV10": {"on_each_member's_sign": {"agree": 5, "disagree": 0}, "on_each_pair's_order": {"agree": 6, "disagree": 0, "too_close_to_tell": 4}, "mean_difference": 1.2, "mean_absolute_difference_as_percent_of_the_mean_size": 53.8, "mean_absolute_difference_in_changes_between_members_as_percent_of_their_mean_size": 30.8}, "dielectric-dependent hybrid against r²SCAN+rVV10": {"on_each_member's_sign": {"agree": 5, "disagree": 0}, "on_each_pair's_order": {"agree": 6, "disagree": 0, "too_close_to_tell": 4}, "mean_difference": 0.794, "mean_absolute_difference_as_percent_of_the_mean_size": 35.6, "mean_absolute_difference_in_changes_between_members_as_percent_of_their_mean_size": 53.8}, "G₀W₀ against r²SCAN+rVV10": {"on_each_member's_sign": {"agree": 3, "disagree": 0}, "on_each_pair's_order": {"agree": 0, "disagree": 0, "too_close_to_tell": 3}, "mean_difference": 1.34, "mean_absolute_difference_as_percent_of_the_mean_size": 59.9, "mean_absolute_difference_in_changes_between_members_as_percent_of_their_mean_size": 120.0}}}]}